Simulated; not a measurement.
{"formula": "CaNi6Sn6", "space_group": "Immm", "property": "relaxed structure and formation energy", "method": {"name": "r²SCAN", "program": "dft", "known_error": "On alloys and other crystals with few anions or none in our tests, it missed measured formation enthalpies by 0.05 eV per atom and volumes by 1.5% on average. Its competing phases and elements may have used any of our builds. Put on one zero, their energies agreed within 0.13 meV per atom in nine of ten, but about one magnetic run in fifty ended in another state."}, "notes": ["A learned potential took the relaxation's first steps, and DFT finished it. No distortion of lower symmetry was looked for, except any that an order of spins or orbitals brings, so the crystal may be unstable against one.", "The values with spin–orbit coupling rest on a further run, with no atom moved. All the others leave it out.", "The hull is built from a list of measured and predicted phases of these elements, in the same method. Most of those were relaxed by a learned potential and then loosely by DFT, which in a few left the potential's cell as it was.", "In our tests the cohesive energies of 22 transition metals missed by 0.4 eV per atom on average, and a compound carries its elements' errors in proportion.", "The states at the Fermi level are averaged over about 0.1 eV.", "A label such as Ni1 counts that element's sites, in the structure's order.", "The formation energy is relative to fcc Ca, ferromagnetic fcc Ni and grey Sn.", "Our list of phases has no other structure of this formula, so none was compared.", "r²SCAN puts grey tin, the reference for Sn, about 0.1 eV per atom too far below white tin, the metal (against the real difference in Mehl et al., arXiv:2010.07168). So a metal's formation energy can be about 0.1 eV too high for each Sn atom, as our fit to measured intermetallics also finds, with a wide scatter. That changes its energy above the hull only where elemental Sn is a competing phase."], "structure": {"cell": {"a": 5.39, "b": 8.594, "c": 9.288}, "sites": [["Ca", "2a", 0, 0, 0], ["Ni", "4h", 0, 0.2492, 0.5], ["Ni", "8k", 0.25, 0.25, 0.25], ["Sn", "4g", 0, 0.3358, 0], ["Sn", "4i", 0, 0, 0.3358], ["Sn", "4j", 0.5, 0, 0.1689]], "relaxed_in": "r²SCAN", "before_relaxation": {"source": "a calculated one from the Alexandria database", "space_group": "Immm", "cell": {"a": 5.439, "b": 8.687, "c": 9.393}, "sites": [["Ca", "2a", 0, 0, 0], ["Ni", "4h", 0, 0.2499, 0.5], ["Ni", "8k", 0.25, 0.25, 0.25], ["Sn", "4g", 0, 0.3358, 0], ["Sn", "4i", 0, 0, 0.3359], ["Sn", "4j", 0.5, 0, 0.1689]]}}, "values": {"formation_energy_eV_per_atom": -0.233, "energy_above_hull_meV_per_atom": 73, "cohesive_energy_eV_per_atom": 4.05, "band_gap_eV": 0.0, "states_at_fermi_level_per_eV_per_atom": 0.59, "unenhanced_sommerfeld_coefficient_mJ_per_K2_per_mol_of_atoms": 1.39, "density_g_per_cm3": 8.53, "volume_Å3_per_atom": 16.55, "magnetic_order": "none", "formation_energy_with_spin_orbit_eV_per_atom": -0.232, "band_gap_with_spin_orbit_eV": 0.0, "states_at_fermi_level_with_spin_orbit_per_eV_per_atom": 0.59, "dimensions_of_bonding": 3, "is_polar": false, "nearest_neighbours_Å": {"Ni–Sn": 2.63, "Ca–Sn": 2.89}, "neighbours": {"Ca": "8 Sn (2 at 2.89 and 6 at 3.12 Å)", "Ni1": "6 Sn (2 at 2.63, 2 at 2.67 and 2 at 2.79 Å) and 4 Ni at 2.68 Å", "Ni2": "6 Sn (2 at 2.65, 2 at 2.66 and 2 at 2.78 Å) and 4 Ni (2 at 2.68 and 2 at 2.69 Å)", "Sn1": "6 Ni (4 at 2.78 and 2 at 2.79 Å), 7 Sn (1 at 2.82, 2 at 3.38 and 4 at 3.40 Å) and 1 Ca at 2.89 Å", "Sn2": "6 Ni (2 at 2.63 and 4 at 2.66 Å), 7 Sn (1 at 3.05, 2 at 3.11 and 4 at 3.40 Å) and 1 Ca at 3.12 Å", "Sn3": "6 Ni (4 at 2.65 and 2 at 2.67 Å), 5 Sn (2 at 3.11, 1 at 3.14 and 2 at 3.38 Å) and 2 Ca at 3.12 Å"}, "shortest_distances_of_other_pairs_Å": {"Ca–Ni": 3.44}, "lowest_mixture_of_other_formulas": [{"formula": "Ni6Sn5", "space_group": "C2/c", "share_of_atoms": 0.846, "formation_energy_eV_per_atom": -0.226, "structure_is_from": "our own calculations"}, {"formula": "CaSn", "space_group": "Cmcm", "share_of_atoms": 0.154, "formation_energy_eV_per_atom": -0.75, "structure_is_from": "the Materials Project"}], "energy_above_that_mixture_meV_per_atom": 73}, "notes_on_the_results": {"notes": ["The relaxed crystal is itself among the listed phases, one from Alexandria.", "No lower state came from starting with parallel or opposed spins."]}, "run_times": {"relaxation_and_ground_state": ["The learned potential PET-OMat, first guess at the structure, which DFT may not use (13 atoms): 8 s on 4 vCPUs (Intel Xeon).", "r²SCAN single point, 6 runs (13 atoms): from 14 s (160 k-points, light settings) to 33 s (160 k-points, spin-polarised, light settings) on 4 vCPUs (Intel Xeon), summing to 2.4 min.", "r²SCAN single point, 5 runs: from 6 s (13 atoms, 500 k-points) to 35 s (13 atoms, 160 k-points, spin-polarised, light settings) on 16 vCPUs, summing to 1.8 min.", "r²SCAN relaxation (13 atoms, 180 k-points, 6 steps): 20 s on 16 vCPUs (Intel Xeon).", "r²SCAN single point with band energies (13 atoms, 256 k-points, bands at 182 k-points): 13 s on 16 vCPUs (AMD EPYC).", "r²SCAN single point with density of states (13 atoms, 128 k-points, 1,024-point k-mesh for the density of states): 17 s on 16 vCPUs (Intel Xeon).", "r²SCAN+SOC single point with density of states (13 atoms, 128 k-points, 1,024-point k-mesh for the density of states): 92 s on 16 vCPUs (Intel Xeon).", "Together these used 76 vCPU-minutes."]}}